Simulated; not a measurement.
{"formula": "RbCr(PO4)2", "space_group": "P-3", "property": "band gap", "method": {"name": "HSE06, without phonons or spin–orbit coupling", "program": "dft", "known_error": "In our tests HSE06 and r²SCAN disagreed on which magnets are half-metals, as on Co₂MnSi and Co₂FeSi, and we have no test of one spin's gap against measurement."}, "notes": ["HSE06 exaggerates a metal's splitting of the spins, and can make a half-metal of one that really has no such gap, or no moments.", "The calculation keeps the crystal's symmetry, so it could miss a gap that needs orbitals or charges to order, or atoms to pair.", "The remaining notes are on the crystal's structure and ground state.", "r²SCAN+U can choose the wrong magnetic order, or give one to a crystal that really has none."], "caution": "The crystal's structure or ground state is in some doubt; see the notes after the results.", "values": {"band_gap_eV": 0.0, "gap_of_one_spin_eV": 3.92, "sizes_of_the_largest_moments_within_atomic_spheres_μB": {"Cr": 1.59, "O": 0.1}}, "structure": {"cell": {"a": 4.791, "c": 8.561}, "sites": [["Rb", "1a", 0, 0, 0], ["Cr", "1b", 0, 0, 0.5], ["P", "2d", "1/3", "2/3", 0.3096], ["O", "2d", "1/3", "2/3", 0.1351], ["O", "6g", 0.0578, 0.3432, 0.3737]], "relaxed_in": "r²SCAN+U (U = 1 eV on Cr)", "starting_structure": "a calculated one from the Alexandria database"}, "ground_state": {"method": "r²SCAN+U", "program": "dft", "energy_above_hull_meV_per_atom": 112, "band_gap_eV": 0.0, "magnetic_order": "ferromagnetic", "kind_of_order_is_decided_in_this_method": false}, "notes_on_the_results": {"notes": ["It is a half-metal in HSE06: the minority spin has a gap of 3.92 eV, with the Fermi level about 0.8 eV above the gap's lower edge.", "In r²SCAN+U it is a half-metal too.", "The remaining notes are on the crystal's structure and ground state.", "The magnetic order is undecided, since the lowest states are too close to rank with confidence.", "The crystal comes out as a metal with its U, which suits insulators: a U favours moments, and an order of charges or orbitals that would open a gap can be missed."]}, "run_times": {"this_property": ["HSE06 single point with band energies, 2 runs (12 atoms, 144 k-points, bands at 4 k-points, spin-polarised): 86 to 92 s each on 16 vCPUs (Intel Xeon).", "PBEsol+U single point, 6 runs (12 atoms, 18 k-points, spin-polarised): 6 to 10 s each on 4 vCPUs (Intel Xeon), summing to 45 s.", "PBEsol+U search for the lowest filling of the orbitals (12 atoms, 18 k-points, spin-polarised, light settings): 6 s on 4 vCPUs (Intel Xeon).", "Together these used 51 vCPU-minutes."]}}